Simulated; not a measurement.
{"formula": "ScF3", "space_group": "Pm-3m", "property": "elastic stiffness", "method": {"name": "r²SCAN, from the stresses under strains of about 1% with the atoms relaxed, at 0 K", "program": "dft", "known_error": "In our tests of r²SCAN on semiconductors and insulators without moments, the bulk modulus was typically 6% from the measured one (167 crystals), and the shear modulus 4%, mostly too high (57)."}, "notes": ["The constants are the independent ones, in Voigt's notation.", "The first three moduli are a polycrystal's, as Hill's means of Reuss's and Voigt's bounds, and they give the sound speeds and the Debye temperature. The hydrostatic bulk modulus is a single crystal's, in the limit of zero pressure. The minimum conductivity is Cahill's estimate of what vibrations alone would carry in the same solid fully disordered, at high temperature, and isn't the crystal's.", "An elastically stable crystal can still have unstable vibrations.", "The remaining notes are on the crystal's structure and ground state.", "The gap of a halide in r²SCAN is typically 25 to 35% too narrow, by our tests."], "caution": "Some of these results are doubtful; see the notes after them.", "structure": {"cell": {"a": 4.03}, "sites": [["Sc", "1a", 0, 0, 0], ["F", "3d", 0.5, 0, 0]], "relaxed_in": "r²SCAN", "starting_structure": "a calculated one from the Materials Project"}, "values": {"bulk_modulus_GPa": 98.6, "shear_modulus_GPa": 43.9, "young_modulus_GPa": 115, "poisson_ratio": 0.31, "elastically_stable": true, "elastic_constants_GPa": {"C11": 258, "C12": 18.8, "C44": 18.9}, "density_g_per_cm3": 2.59, "hydrostatic_bulk_modulus_GPa": 98.6, "bulk_modulus_bounds_GPa": [98.6, 98.6], "shear_modulus_bounds_GPa": [28.5, 59.2], "universal_anisotropy_index": 5.4, "bulk_over_shear_modulus": 2.25, "young_moduli_along_x_y_z_GPa": [255, 255, 255], "linear_compressibilities_along_x_y_z_per_TPa": [3.38, 3.38, 3.38], "longitudinal_sound_speed_km_per_s": 7.79, "transverse_sound_speed_km_per_s": 4.12, "mean_sound_speed_km_per_s": 4.6, "debye_temperature_K": 540, "minimum_lattice_thermal_conductivity_W_per_m_K": 1.4}, "measured": ["The measured bulk modulus is 61 ± 3 GPa, at about 298 K, by high-pressure x-ray diffraction, on a powder (Baxter, thesis, 2020).", "The measured hardness is 2.58 GPa, a Vickers hardness, under 0.3 N, at room temperature, by microindentation, on a single crystal (Karimov et al., Crystals, 2019).", "A bulk modulus that is fitted to volumes under pressure depends on how fast the fit lets it rise with pressure, and can be off by several per cent. At room temperature it also tends to lie below its value at 0 K.", "A hardness depends on the load, and on the sample's defects and grain size.", "Measured: bulk modulus 61 GPa (290 K, neutron powder diffraction).", "Measured: bulk modulus 60 GPa (powder, high-pressure diffraction in silicone oil).", "Measured: density 2.5 g/cm³.", "Measured: density 2.53 g/cm³ (293 K)."], "ground_state": {"method": "r²SCAN", "program": "dft", "energy_above_hull_meV_per_atom": 0, "magnetic_order": "none"}, "notes_on_the_results": {"notes": ["The crystal is so anisotropic that its polycrystal's shear modulus, and what follows from that, is only a rough guide.", "The remaining notes are on the crystal's structure and ground state.", "The crystal's relaxation began in space group R32 with 4 atoms in the primitive cell, and ended within 0.03 Å of the higher symmetry of space group Pm-3m."]}, "run_times": {"this_property": ["r²SCAN relaxation in a fixed cell for the elastic constants, 2 runs (4 atoms, 7×7×7 k-mesh, 1 step): 6 s each on 4 vCPUs (AMD EPYC)."]}}